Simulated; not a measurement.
{"material": "amorphous Al₄₂Si₄₀Hf₁₈ oxide", "family": "amorphous high-κ oxides", "design": {"base": "Al", "second": "Hf", "second_percent": 18, "third": "Si", "third_percent": 40, "fourth": null, "fourth_percent": 0, "nitrogen": 0}, "nominal_atomic_percent": {"Al": 15.05, "Hf": 6.45, "O": 64.16, "Si": 14.34}, "method": "One cell of this glass, which learned potentials quenched from the melt and DFT then relaxed. One cell's values scatter about the glass's. Springs kept the hot anions from pairing. So fast a quench leaves more disorder than a real glass has, and the composition may really crystallise or unmix. VASP then calculated the cells in r²SCAN+rVV10 at one k-point, without spin. A cell counts as relaxed if no force is over 0.15 eV/Å. A learned potential proposes how the ions follow a strain or a field, and directions in which it slides are pinned. That can leave one cell's modulus a fifth too high. The moduli are Voigt's averages, an upper bound. Neighbours are counted within 1.32 times the cation's usual distance to its three nearest anions, and their means are over the cations. The mean bond length averages each kind of bond's median. The formation energy is from the elements' crystals and molecules, whose runs had their own cutoff and k-meshes, with no correction. The electrons' responses are plain r²SCAN's. The spectrum is of independent electrons on a finer mesh, with the empty bands raised by HSE06's shift. Tauc's line is fitted where α is 30,000 to 200,000 per cm, and no gap is given where it ends well below the cells' lowest transitions. The index is at 633 nm, from ε∞ in a finite field, with that spectrum's dispersion.", "check_against_measurements": {"summary": "Against measurements on dense films and bulk glasses of oxides and oxynitrides, this method's mean error, and its root-mean-square error in a change, were: density 1% low and 5% (45 cases); Young's modulus 18% low and 21% (29 cases); index 1% high and 3% (34 cases); dielectric constant κ 3% low and 37% (76 cases); Tauc gap 13% low and 23% (31 cases, and 1 with no value). Over amorphous materials of all sorts, they were 1% high and 2% for 50 bond lengths, and 1% high and 13% for 53 coordination numbers. No formation energy or thermal conductivity was compared.", "properties": {"density": {"bar": "met", "least_change_taken_as_resolved": "12%"}, "Young's modulus": {"bar": "missed, with an error in a change of 21% (23% among films), against a bar of 11% and 64% for predicting no change", "least_change_taken_as_resolved": "26%"}, "refractive index": {"bar": "missed, with an error in a change of 4.1% among films, against a bar of 3.5% and 19% for predicting no change", "least_change_taken_as_resolved": "7%"}, "dielectric constant κ": {"bar": "missed, with an error in a change of 37% (45% among films), against a bar of 15% and 90% for predicting no change", "least_change_taken_as_resolved": "57%"}, "Tauc gap": {"bar": "missed, with an error in a change of 23%, against a bar of 9% and 39% for predicting no change", "least_change_taken_as_resolved": "26%"}, "mean bond length": {"bar": "missed, with an error in a change of 2.7% among films, against a bar of 2% and 22% for predicting no change", "least_change_taken_as_resolved": "4%"}, "mean coordination number": {"bar": "missed, with an error in a change of 13% (15% among films), against a bar of 10% and 69% for predicting no change", "least_change_taken_as_resolved": "17%"}}}, "atoms_in_the_cell": {"Al": 16, "Hf": 6, "O": 66, "Si": 15}, "density_g_per_cm3": 3.838, "youngs_modulus_gpa": 112.092, "mean_coordination": 4.622, "mean_bond_length_angstrom": 1.819, "formation_energy_ev_per_atom": -3.146, "static_dielectric_constant": 7.23, "refractive_index": 1.661, "tauc_gap_ev": 5.736, "bulk_modulus_gpa": 83.778, "shear_modulus_gpa": 43.889, "electronic_dielectric_constant": 2.715, "hse06_gap_between_levels_at_gamma_ev": 5.606, "failures": [], "structure_from_the_learned_potential": {"cubic_cell_side_angstrom": 10.893, "positions_angstrom": {"Al": [[10.152, 10.737, 1.873], [5.713, 3.832, 6.793], [3.346, 4.992, 5.178], [6.33, 5.124, 4.19], [4.23, 7.412, 4.487], [1.525, 0.589, 7.581], [2.849, 8.007, 6.754], [2.595, 1.823, 5.578], [2.543, 3.584, 0.546], [1.601, 10.378, 10.526], [1.535, 7.394, 9.054], [5.801, 9.288, 6.561], [4.55, 0.262, 1.292], [10.84, 6.572, 6.496], [2.596, 5.774, 2.219], [8.725, 7.492, 4.267]], "Hf": [[6.971, 10.177, 3.549], [5.15, 6.7, 8.248], [8.268, 2.794, 3.566], [3.514, 10.358, 4.54], [1.269, 2.636, 3.286], [4.327, 10.406, 9.076]], "O": [[0.37, 9.382, 1.929], [1.584, 2.457, 1.406], [2.237, 10.502, 8.865], [8.316, 9.242, 4.842], [10.868, 0.756, 8.312], [4.346, 3.989, 7.857], [3.743, 4.279, 1.791], [10.416, 4.421, 0.572], [3.161, 7.184, 8.49], [8.947, 1.504, 4.93], [3.881, 6.557, 6.169], [5.665, 6.538, 3.272], [2.537, 1.013, 3.727], [4.779, 1.94, 1.578], [9.428, 5.576, 6.862], [8.148, 4.352, 10.275], [2.815, 3.127, 9.843], [6.131, 6.069, 9.81], [8.643, 2.788, 1.59], [2.431, 2.187, 7.408], [7.301, 5.937, 1.277], [2.789, 8.506, 4.948], [6.654, 1.433, 3.912], [7.481, 6.498, 5.121], [9.787, 2.411, 10.058], [5.813, 3.93, 0.33], [5.656, 10.462, 0.009], [6.332, 10.267, 8.153], [4.952, 10.382, 2.845], [8.792, 9.405, 7.548], [2.64, 3.432, 4.797], [10.813, 6.928, 0.975], [7.764, 4.192, 4.999], [0.698, 1.919, 5.375], [3.329, 6.052, 3.794], [0.454, 6.091, 9.434], [0.804, 5.577, 5.339], [6.538, 10.675, 5.653], [3.168, 10.711, 0.294], [2.321, 7.508, 1.897], [5.306, 8.816, 4.795], [4.976, 8.431, 9.609], [4.084, 9.366, 7.191], [7.577, 8.835, 9.986], [6.343, 7.785, 7.247], [1.221, 4.834, 2.912], [8.545, 0.248, 9.462], [7.732, 8.075, 2.861], [2.252, 0.04, 6.09], [10.484, 10.448, 5.698], [9.787, 6.263, 3.597], [10.817, 0.173, 0.042], [4.403, 1.197, 5.436], [1.362, 8.572, 10.493], [8.442, 10.676, 2.305], [5.084, 4.494, 5.267], [6.798, 5.104, 7.29], [10.233, 3.653, 3.815], [4.511, 1.435, 8.758], [6.286, 3.856, 2.905], [1.942, 5.28, 0.495], [1.09, 7.701, 7.326], [9.956, 7.859, 5.677], [10.753, 0.925, 3.194], [6.472, 2.326, 6.558], [5.85, 8.133, 1.16]], "Si": [[10.001, 0.903, 9.629], [9.388, 9.334, 6.06], [5.194, 3.456, 1.738], [6.102, 8.897, 10.669], [0.385, 5.654, 0.085], [6.028, 1.3, 5.45], [0.0, 5.172, 3.952], [6.845, 5.096, 10.831], [9.192, 3.45, 0.224], [7.798, 9.907, 8.749], [3.556, 2.717, 8.514], [7.999, 5.377, 6.224], [6.658, 7.141, 2.121], [10.432, 0.944, 4.853], [1.003, 8.099, 1.223]]}}, "structure_relaxed_by_dft": {"cubic_cell_side_angstrom": 10.883, "positions_angstrom": {"Al": [[10.146, 10.734, 1.869], [5.708, 3.829, 6.793], [3.364, 4.982, 5.186], [6.341, 5.119, 4.185], [4.238, 7.4, 4.476], [1.512, 0.579, 7.57], [2.842, 7.996, 6.744], [2.594, 1.818, 5.576], [2.535, 3.581, 0.549], [1.602, 10.373, 10.522], [1.529, 7.398, 9.05], [5.797, 9.283, 6.551], [4.555, 0.258, 1.289], [10.826, 6.564, 6.507], [2.598, 5.767, 2.224], [8.712, 7.488, 4.262]], "Hf": [[6.956, 10.168, 3.558], [5.147, 6.718, 8.226], [8.263, 2.789, 3.559], [3.508, 10.344, 4.544], [1.281, 2.634, 3.286], [4.321, 10.403, 9.069]], "O": [[0.389, 9.391, 1.931], [1.577, 2.446, 1.399], [2.232, 10.487, 8.855], [8.303, 9.232, 4.84], [10.845, 0.745, 8.294], [4.314, 3.988, 7.819], [3.737, 4.267, 1.803], [10.392, 4.429, 0.581], [3.147, 7.168, 8.475], [8.933, 1.49, 4.923], [3.897, 6.549, 6.166], [5.66, 6.528, 3.27], [2.545, 1.012, 3.72], [4.79, 1.931, 1.579], [9.416, 5.575, 6.882], [8.133, 4.346, 10.249], [2.813, 3.146, 9.833], [6.109, 6.065, 9.793], [8.625, 2.778, 1.578], [2.414, 2.173, 7.406], [7.299, 5.934, 1.265], [2.792, 8.487, 4.94], [6.641, 1.443, 3.911], [7.474, 6.48, 5.108], [9.79, 2.414, 10.044], [5.798, 3.934, 0.328], [5.655, 10.451, 0.004], [6.32, 10.266, 8.144], [4.948, 10.365, 2.84], [8.789, 9.4, 7.548], [2.645, 3.431, 4.803], [10.81, 6.93, 0.992], [7.768, 4.178, 5.008], [0.703, 1.914, 5.366], [3.326, 6.04, 3.8], [0.448, 6.097, 9.432], [0.791, 5.573, 5.341], [6.528, 10.67, 5.651], [3.174, 10.702, 0.287], [2.342, 7.503, 1.893], [5.308, 8.804, 4.787], [4.964, 8.426, 9.587], [4.083, 9.347, 7.178], [7.564, 8.809, 9.965], [6.36, 7.788, 7.228], [1.222, 4.831, 2.915], [8.528, 0.245, 9.47], [7.723, 8.07, 2.856], [2.255, 0.035, 6.084], [10.485, 10.427, 5.681], [9.775, 6.265, 3.587], [10.807, 0.172, 0.038], [4.398, 1.201, 5.448], [1.366, 8.571, 10.489], [8.44, 10.669, 2.316], [5.094, 4.481, 5.257], [6.778, 5.112, 7.287], [10.217, 3.647, 3.809], [4.508, 1.443, 8.748], [6.298, 3.858, 2.9], [1.938, 5.275, 0.504], [1.083, 7.706, 7.319], [9.939, 7.842, 5.679], [10.747, 0.931, 3.187], [6.479, 2.329, 6.565], [5.83, 8.116, 1.154]], "Si": [[9.986, 0.903, 9.619], [9.379, 9.323, 6.056], [5.195, 3.451, 1.74], [6.09, 8.879, 10.654], [0.38, 5.654, 0.093], [6.025, 1.311, 5.45], [10.878, 5.169, 3.948], [6.835, 5.095, 10.809], [9.179, 3.449, 0.216], [7.786, 9.898, 8.742], [3.539, 2.717, 8.5], [7.993, 5.368, 6.229], [6.651, 7.134, 2.115], [10.424, 0.94, 4.846], [1.016, 8.1, 1.228]]}}, "run_times": ["melt and quench on the learned potential PET-MAD-S 1.6 (with VASP's single points, to correct its pressure), 6 runs (98 to 103 atoms): 5,504 to 9,118 s each on 4 vCPUs (AMD EPYC, Intel Xeon).", "r²SCAN+rVV10 relaxation in VASP, 6 runs (98 to 103 atoms): 236 to 571 s each on 16 vCPUs (AMD EPYC, Intel Xeon).", "r²SCAN response to a field in VASP, 4 runs (98 to 103 atoms): 658 to 3,553 s each on 16 vCPUs (AMD EPYC, Intel Xeon).", "r²SCAN+rVV10 force constants in VASP, 4 runs (98 to 103 atoms): 402 to 688 s each on 16 vCPUs (AMD EPYC).", "r²SCAN+rVV10 elastic constants in VASP, 6 runs (98 to 103 atoms): 611 to 1,665 s each on 16 vCPUs (AMD EPYC, Intel Xeon).", "HSE06 levels in VASP, 4 runs (98 to 103 atoms): 137 to 180 s each on 16 vCPUs (AMD EPYC, Intel Xeon).", "r²SCAN optical spectrum in VASP, 4 runs (98 to 103 atoms): 366 to 542 s each on 16 vCPUs (AMD EPYC, Intel Xeon)."]}